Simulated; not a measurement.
{"formula": "Cs2GdScSe4", "space_group": "P-3m1", "property": "Mössbauer parameters", "of": {"nucleus": "155Gd"}, "method": {"name": "r²SCAN+rVV10", "program": "dft", "known_error": "In our tests its isomer shifts missed 17 measured ones by 0.02 mm/s on average, of a range of 0.7."}, "notes": ["The parameters are for atoms at rest. Velocities are for the γ ray of 86.5 keV. The coupling is eQVzz, for the ground level's tabulated quadrupole moment Q of +1270 mb (Stone, IAEA, INDC(NDS)-0833, 2021).", "The isomer shift is against a source in SmPd₃, from the density at the nucleus by a straight line that is fitted to the measured shifts of 17 sites. Thirteen of those sites are in closely related silicides, and none is in an oxide. In our tests on three metals, Vzz was 0.4 to 1.6 times the measured one.", "Spin–orbit coupling is left out, which can move the gradients at and beside Gd. In our tests it moved some heavy elements' by next to nothing, and Bi's in Bi₂Se₃ by over half.", "The gradients are those of the magnetic state, whose order, uneven filling of the orbitals or slight distortion can give a site a gradient or an asymmetry that the structure's symmetry forbids.", "The remaining notes are on the crystal's structure and ground state.", "The gap in r²SCAN+rVV10 is typically 20 to 30% too narrow, by our tests.", "r²SCAN+rVV10 can choose the wrong magnetic order, or give one to a crystal that really has none."], "structure": {"cell": {"a": 4.135, "c": 16.535}, "sites": [["Cs", "2d", "1/3", "2/3", 0.2555], ["Gd", "1a", 0, 0, 0], ["Sc", "1b", 0, 0, 0.5], ["Se", "2d", "1/3", "2/3", 0.586], ["Se", "2d", "1/3", "2/3", 0.9022]], "relaxed_in": "r²SCAN+rVV10", "starting_structure": "a calculated one from the Open Quantum Materials Database"}, "values": {"sites": {"Gd": {"isomer_shift_mm_per_s": 0.51, "quadrupole_coupling_mm_per_s": 0.46, "Vzz_1e21_V_per_m2": 1.04, "asymmetry": 0.05, "Vzz_axis": "along c"}}}, "ground_state": {"method": "r²SCAN+rVV10", "program": "dft", "energy_above_hull_meV_per_atom": 13, "magnetic_order": "antiferromagnetic"}, "notes_on_the_results": {"notes": ["No hyperfine field is given, since in our tests at Eu and Gd its contact part was 3 to 8 times the whole measured field."]}, "run_times": {"this_property": ["r²SCAN+rVV10 single point with electric field gradients (16 atoms, 150 k-points, spin-polarised): 71 s on 16 vCPUs (Intel Xeon)."]}}